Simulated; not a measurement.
{"formula": "LaPd2Al10", "space_group": "Fmmm", "property": "relaxed structure and formation energy", "method": {"name": "r²SCAN", "program": "dft", "known_error": "On alloys and other crystals with few anions or none in our tests, it missed measured formation enthalpies by 0.05 eV per atom and volumes by 1.5% on average. Its competing phases and elements may have used any of our builds. Put on one zero, their energies agreed within 0.13 meV per atom in nine of ten, but about one magnetic run in fifty ended in another state."}, "notes": ["A learned potential took the relaxation's first steps, and DFT finished it. No distortion of lower symmetry was looked for, except any that an order of spins or orbitals brings, so the crystal may be unstable against one.", "The hull is built from a list of measured and predicted phases of these elements, in the same method. Most of those were relaxed by a learned potential and then loosely by DFT, which in a few left the potential's cell as it was.", "In our tests the cohesive energies of 22 transition metals missed by 0.4 eV per atom on average, and a compound carries its elements' errors in proportion.", "The states at the Fermi level are averaged over about 0.1 eV.", "A label such as Al1 counts that element's sites, in the structure's order.", "The formation energy is relative to double hcp La, fcc Pd (ferromagnetic in r²SCAN, unlike the real metal; the moments lower that metal by about 10 meV per Pd atom) and fcc Al.", "Our list of phases has no other structure of this formula, so none was compared."], "structure": {"cell": {"a": 5.421, "b": 12.528, "c": 13.118}, "sites": [["La", "4a", 0, 0, 0], ["Pd", "8d", 0.25, 0, 0.25], ["Al", "8e", 0.25, 0.25, 0], ["Al", "16m", 0, 0.1095, 0.384], ["Al", "16m", 0, 0.1726, 0.1798]], "relaxed_in": "r²SCAN", "before_relaxation": {"source": "a calculated one from the Alexandria database", "space_group": "Fmmm", "cell": {"a": 5.472, "b": 12.501, "c": 13.333}, "sites": [["La", "4a", 0, 0, 0], ["Pd", "8d", 0.25, 0, 0.25], ["Al", "8e", 0.25, 0.25, 0], ["Al", "16m", 0, 0.1104, 0.3836], ["Al", "16m", 0, 0.1721, 0.1796]]}}, "values": {"formation_energy_eV_per_atom": -0.438, "energy_above_hull_meV_per_atom": 60, "cohesive_energy_eV_per_atom": 4.13, "band_gap_eV": 0.0, "states_at_fermi_level_per_eV_per_atom": 0.36, "unenhanced_sommerfeld_coefficient_mJ_per_K2_per_mol_of_atoms": 0.85, "density_g_per_cm3": 4.63, "volume_Å3_per_atom": 17.13, "magnetic_order": "none", "dimensions_of_bonding": 3, "is_polar": false, "nearest_neighbours_Å": {"Pd–Al": 2.61, "Al–Al": 2.67, "La–Al": 3.2}, "neighbours": {"La": "16 Al (4 at 3.20, 8 at 3.40 and 4 at 3.41 Å) and 4 Pd at 3.55 Å", "Pd": "8 Al (4 at 2.61 and 4 at 2.71 Å), 2 Pd at 2.71 Å and 2 La at 3.55 Å [icosahedron]", "Al1": "10 Al (4 at 2.69, 2 at 2.71 and 4 at 2.89 Å) and 2 La at 3.41 Å [icosahedron]", "Al2": "2 Pd at 2.61 Å, 8 Al at 2.69 to 3.04 Å and 2 La at 3.40 Å [distorted icosahedron]", "Al3": "11 Al at 2.67 to 3.33 Å, 2 Pd at 2.71 Å and 1 La at 3.20 Å"}, "lowest_mixture_of_other_formulas": [{"formula": "LaPd2Al8", "space_group": "C2/m", "share_of_atoms": 0.846, "formation_energy_eV_per_atom": -0.589, "structure_is_by_analogy": true}, {"formula": "Al", "share_of_atoms": 0.154}], "energy_above_that_mixture_meV_per_atom": 60}, "notes_on_the_results": {"notes": ["The relaxed crystal is itself among the listed phases, one from Alexandria.", "No moments survive from a start with parallel spins."]}, "run_times": {"relaxation_and_ground_state": ["The learned potential PET-MAD, first guess at the structure, which DFT may not use (13 atoms): 15 s on 4 vCPUs (AMD EPYC).", "r²SCAN single point, 3 runs (13 atoms): from 9 s (160 k-points, light settings) to 16 s (160 k-points, spin-polarised, light settings) on 4 vCPUs (AMD EPYC), summing to 37 s.", "r²SCAN single point (13 atoms, 384 k-points): 7 s on 16 vCPUs (AMD EPYC).", "r²SCAN relaxation, 2 runs (13 atoms): 9 s (160 k-points, 5 steps) and 12 s (384 k-points, 4 steps) on 16 vCPUs (AMD EPYC).", "r²SCAN single point with band energies (13 atoms, 256 k-points, bands at 186 k-points): 10 s on 16 vCPUs (AMD EPYC).", "Together these used 14 vCPU-minutes."]}}